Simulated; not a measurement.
{"molecule": "Mo(vtms)(CO)5", "what": "How pentacarbonyl(vinyltrimethylsilane)molybdenum ionises, takes up an electron and breaks into ions, in the gas", "formula": "C10H12MoO5Si", "ligands": {"vtms": "vinyltrimethylsilane", "CO": "carbonyl"}, "about": "Each species is calculated as one molecule in vacuum, in its lowest form found. Molecules are chosen to fill series, and some have never been made.", "series": ["The ions of Mo(CO)5L (L neutral), in the gas", "Ions by the loss of L from Mo(CO)5L (L neutral), in the gas", "Ions by the loss of CO from Mo(CO)5L (L neutral), in the gas"], "method": {"program": "PySCF 2.15.1, with density fitting. Our own code converges most of its orbitals, by direct minimisation, moves the atoms, and does some of its sums in a faster order.", "structures": "Relaxed in ωB97X-D3(BJ) and def2-TZVP (def2-SVP on C and H past 12 atoms), with core potentials beyond Kr, and with diffuse s and p functions for an anion. Differences of its forces gave the harmonic vibrations. Hirshfeld's charges and spins rest on spherical, spin-restricted Hartree–Fock atoms in their ground configurations, with fractional fillings.", "search": "A neutral's shapes, conformers and spins were searched with the learned potential OrbMol-v2, and then with DFT. Each ion was relaxed in its likely spins, first in def2-SVP, from the neutral's structure, from forms that the potential proposed and, with up to 8 atoms, from stretched and bent ones. It's the lowest form that any start reached, even if its bonds changed. Other isomers weren't searched for, and may lie lower. For Mo(vtms)(CO)5⁻, a low form with other bonds that the search had passed over was then tried in ωB97M-V. Whatever its spin, such a further form is given only if, with the shared terms, it's over 0.05 eV below the first in ωB97M-V, and below it in another functional too.", "energies": "Differences of single points on those structures, with all electrons and scalar relativity (X2C), in x2c-TZVPPall with diffuse s, p and d functions (on H, x2c-TZVPall with a diffuse s). Each electronic state is the lowest found in ωB97X-D3(BJ), and the other methods start from it. Open shells are unrestricted, and so is a singlet where that was found to lower it. The main method is ωB97M-V, whose VV10 term is added after convergence, and B2GP-PLYP is a double hybrid. Each species has the spin that is lowest in ωB97M-V, unless all three other functionals put another lower. PBE0, and r²SCAN more so, tend to spread a hole or an extra electron too widely, which makes such ions too stable. An anion counts only if it holds its electron, in ωB97M-V and at its own structure, since the energy of one that doesn't depends on the basis.", "shared_terms": "Every method's value includes the same spin–orbit shift, from two-component X2C with Boettger's screening, in a split-valence basis, with 30% exact and 70% non-collinear Slater exchange, whose spin part is scaled where a transition metal's spin would otherwise change. In tests that scaling itself lowered a state by up to 0.14 eV (2% of an ionisation energy), and which states had it isn't recorded. The shift can also miss much of a degenerate level's lowering, which matters most in small radicals of heavy metals. Adiabatic values and thresholds are for 0 K, with the same unscaled zero-point energies. Vertical ones have none. An affinity is positive where the anion lies below the neutral.", "neutrals_whose_search_was_refined_in_PBE0-D3(BJ)_in_dft": ["Mo(vtms)(CO)5", "Mo(CO)5", "SiMe3(vinyl)", "Mo(vtms)(CO)4", "CO"]}, "checks_against_measurements": ["On 24 measured vertical ionisation energies of transition metals' compounds (d⁰ and d¹⁰ halides and oxides, metallocenes and two carbonyls), ωB97M-V is off by a mean of 0.22 eV (2.3%), which passes the limit of 5% that was set beforehand, as do its trends. It had no case like this one, so this counts as unchecked.", "On 23 measured adiabatic ionisation energies of transition metals' compounds (small oxides, carbonyls, Cp compounds and three monofluorides), ωB97M-V is off by a mean of 0.22 eV (2.9%), which passes the limit of 5% that was set beforehand, as do its trends. It had no case like this one, so this counts as unchecked.", "On 36 measured adiabatic electron affinities of transition metals' compounds (mostly oxides and carbonyls, with only two halides), ωB97M-V is off by a mean of 0.20 eV (9.8%), which passes the limit of 12% that was set beforehand, as do its trends. It had no case like this one, so this counts as unchecked.", "On 14 measured vertical detachment energies (two thirds of them of metal halides' closed-shell anions), ωB97M-V is off by a mean of 0.13 eV (2.7%), but that is too few to judge. It gave no value for 1 more. Its mean signed error is -2.0%, and its largest is 0.22 eV. Its differences between related molecules are 17% off, and 5 of the 5 that are clearly not zero have the right sign. The other methods' mean errors are PBE0-D3(BJ) 11.1% on 14, r²SCAN-D4 15.0% on 14, B2GP-PLYP-D3(BJ) 5.4% on 14, CCSD(T) 1.2% on 14.", "On 16 measured thresholds of dissociative ionisation (of halomethanes, three hydrides and three carbonyls), ωB97M-V is off by a mean of 0.25 eV (2.1%), which passes the limit of 3% that was set beforehand, as do its trends. It had no case like this one, so this counts as unchecked.", "Vertical affinities and the other thresholds have no check of their own."], "check_of_the_search": "120 of these molecules, of up to 25 atoms, were drawn at random and calculated again from other starts, with twice the search. Of 63 main-group ones, 59 kept their ionisation energies and adiabatic affinity within 0.05 eV (about 0.5% of an ionisation energy), and in 1 a value changed by over 0.2 eV or only one search found the ion. Of 57 with a transition metal, 54 kept their ionisation energies and adiabatic affinity within 0.05 eV (about 0.5% of an ionisation energy), and in none a value changed by over 0.2 eV or only one search found the ion.", "check_in_a_second_code": "Psi4 1.11 repeated ωB97M-V's single points for 56 small molecules drawn at random, from its own first guess and with no search for the electronic state. Of 99 adiabatic ionisation energies and affinities, 88 agree within 0.02 eV (about 0.2% of an ionisation energy, or 1% of an affinity), and 9 differ by over 0.1 eV. In 8 of those Psi4's total energies are the higher, as they would be if it stopped in a higher state. The median difference is 0.3 meV. ", "doubts": ["Some of these results are doubtful; see the notes after them."], "ionisation": {"vertical_ionisation_energy": {"eV": {"ωB97M-V": 7.65, "PBE0-D3(BJ)": 7.91, "r²SCAN-D4": 8.01, "B2GP-PLYP-D3(BJ)": 8.04}, "agreement": "They agree on its sign, and span 0.39 eV (5% of ωB97M-V's).", "of_which_eV": {"spin–orbit": 0.0}}, "adiabatic_ionisation_energy": {"eV": {"ωB97M-V": 7.29, "PBE0-D3(BJ)": 7.67, "r²SCAN-D4": 7.82, "B2GP-PLYP-D3(BJ)": 7.82}, "agreement": "They agree on its sign, and span 0.53 eV (7% of ωB97M-V's).", "of_which_eV": {"zero-point": -0.03, "spin–orbit": 0.0}}, "the_ion's_relaxation_from_the_neutral's_structure_in_ωB97M-V_eV": -0.33, "the_orbital_that_is_emptied_in_ωB97M-V": {"percent_on": {"Mo 4d": 66, "O 2p": 17, "C 2p": 13}, "rms_radius_Å": 1.9, "without_that_electron_it_is_a": "doublet"}}, "attachment": {"adiabatic_electron_affinity": {"the_ion_is": "loosely held pieces", "eV": {"ωB97M-V": 0.72, "PBE0-D3(BJ)": 1.0, "r²SCAN-D4": 1.12, "B2GP-PLYP-D3(BJ)": 0.81}, "agreement": "They agree on its sign, and span 0.40 eV (56% of ωB97M-V's).", "of_which_eV": {"zero-point": 0.11, "spin–orbit": 0.0}}, "anion's_vertical_detachment_energy": {"the_ion_is": "loosely held pieces", "eV": {"ωB97M-V": 1.99, "PBE0-D3(BJ)": 2.17, "r²SCAN-D4": 2.21, "B2GP-PLYP-D3(BJ)": 2.06}, "agreement": "They agree on its sign, and span 0.22 eV (11% of ωB97M-V's).", "of_which_eV": {"spin–orbit": 0.0}}, "the_extra_electron's_orbital_in_the_relaxed_anion_in_ωB97M-V": {"percent_on": {"C 2p": 48, "Mo 4d": 20, "O 2p": 19, "beyond the free atoms' filled and partly filled shells": 7}, "rms_radius_Å": 2.3, "without_that_electron_it_is_a": "singlet"}, "notes": ["At the neutral's structure, Mo(vtms)(CO)5⁻ isn't bound in these calculations, so no vertical affinity is given.", "Mo(vtms)(CO)5⁻ has 2 stretched or broken Mo–C bonds (3.66, 4.29 Å). Without the long bonds, its pieces are C5MoO5 (Hirshfeld charge -0.91) and C5H12Si (Hirshfeld charge -0.10).", "A spectrum is unlikely to show the adiabatic value, since that form is so unlike the neutral, and a barrier may lie between them.", "In the search's def2-SVP, the lowest form with the neutral's bonds is a doublet 0.1 eV higher, which may not be a minimum.", "With its dipole of 2.9 D in ωB97M-V, the neutral may hold an electron very weakly at its own structure, farther out than these bases reach."]}, "breaking": {"a_threshold_is": "The least energy that an electron has to bring, for two parts at rest in their lowest forms. An ion can appear later than that, since no barrier or rate of breaking is calculated, and attachment happens only at the molecule's resonances, which aren't calculated either. A negative threshold means that the step gives out energy. To break a bond into neutrals or an ion pair, an electron usually has to excite the molecule first, which can take several eV more than the energy given. Only the breaks that are listed were calculated, and another, such as one within a ligand or the loss of H2 or HX, may need less.", "breaks": [{"parts": [{"species": "Mo(CO)5", "name": "pentacarbonylmolybdenum", "spins": {"Mo(CO)5": "singlet", "Mo(CO)5⁺": "doublet", "Mo(CO)5⁻": "doublet"}, "in_ωB97M-V_eV": {"adiabatic ionisation energy": 7.85, "adiabatic electron affinity": 1.77}}, {"species": "SiMe3(vinyl)", "name": "vinyltrimethylsilane", "spins": {"SiMe3(vinyl)": "singlet", "SiMe3(vinyl)⁺": "doublet"}, "in_ωB97M-V_eV": {"adiabatic ionisation energy": 9.09}, "notes": ["No form of SiMe3(vinyl)⁻ was found that holds its electron and lies less than 1 eV above SiMe3(vinyl), in ωB97X-D3(BJ) and without zero-point energy."]}], "thresholds": [{"bond dissociation energy at 0 K": "Mo(vtms)(CO)5 → Mo(CO)5 + SiMe3(vinyl)", "eV": {"ωB97M-V": 1.26, "PBE0-D3(BJ)": 1.25, "r²SCAN-D4": 1.24, "B2GP-PLYP-D3(BJ)": 1.39}, "agreement": "They agree on its sign, and span 0.15 eV (12% of ωB97M-V's).", "of_which_eV": {"zero-point": -0.09, "spin–orbit": 0.0}}, {"dissociative ionisation": "e⁻ + Mo(vtms)(CO)5 → Mo(CO)5⁺ + SiMe3(vinyl) + 2 e⁻", "eV": {"ωB97M-V": 9.11, "PBE0-D3(BJ)": 9.55, "r²SCAN-D4": 9.73, "B2GP-PLYP-D3(BJ)": 9.8}, "agreement": "They agree on its sign, and span 0.69 eV (8% of ωB97M-V's).", "of_which_eV": {"zero-point": -0.12, "spin–orbit": -0.01}, "dissociation_energy_of_Mo(vtms)(CO)5⁺_into_these_in_ωB97M-V_eV": 1.82}, {"dissociative ionisation": "e⁻ + Mo(vtms)(CO)5 → Mo(CO)5 + SiMe3(vinyl)⁺ + 2 e⁻", "eV": {"ωB97M-V": 10.35, "PBE0-D3(BJ)": 10.15, "r²SCAN-D4": 10.01, "B2GP-PLYP-D3(BJ)": 10.54}, "agreement": "They agree on its sign, and span 0.53 eV (5% of ωB97M-V's).", "of_which_eV": {"zero-point": -0.17, "spin–orbit": 0.0}, "dissociation_energy_of_Mo(vtms)(CO)5⁺_into_these_in_ωB97M-V_eV": 3.05}, {"dissociative attachment": "e⁻ + Mo(vtms)(CO)5 → Mo(CO)5⁻ + SiMe3(vinyl)", "eV": {"ωB97M-V": -0.51, "PBE0-D3(BJ)": -0.76, "r²SCAN-D4": -0.9, "B2GP-PLYP-D3(BJ)": -0.57}, "agreement": "They agree on its sign, and span 0.39 eV (76% of ωB97M-V's).", "of_which_eV": {"zero-point": -0.12, "spin–orbit": 0.0}, "dissociation_energy_of_Mo(vtms)(CO)5⁻_into_these_in_ωB97M-V_eV": 0.21}, {"ion pair": "e⁻ + Mo(vtms)(CO)5 → Mo(CO)5⁻ + SiMe3(vinyl)⁺ + e⁻", "eV": {"ωB97M-V": 8.58, "PBE0-D3(BJ)": 8.14, "r²SCAN-D4": 7.87, "B2GP-PLYP-D3(BJ)": 8.58}, "agreement": "They agree on its sign, and span 0.71 eV (8% of ωB97M-V's).", "of_which_eV": {"zero-point": -0.2, "spin–orbit": 0.0}}]}, {"parts": [{"species": "Mo(vtms)(CO)4", "name": "tetracarbonyl(vinyltrimethylsilane)molybdenum", "spins": {"Mo(vtms)(CO)4": "singlet", "Mo(vtms)(CO)4⁺": "doublet", "Mo(vtms)(CO)4⁻": "doublet"}, "in_ωB97M-V_eV": {"adiabatic ionisation energy": 7.04, "adiabatic electron affinity": 1.41}}, {"species": "CO", "name": "carbon monoxide", "spins": {"CO": "singlet", "CO⁺": "doublet"}, "in_ωB97M-V_eV": {"adiabatic ionisation energy": 14.21}, "notes": ["No form of CO⁻ was found that holds its electron and lies less than 1 eV above CO, in ωB97X-D3(BJ) and without zero-point energy."]}], "thresholds": [{"bond dissociation energy at 0 K": "Mo(vtms)(CO)5 → Mo(vtms)(CO)4 + CO", "eV": {"ωB97M-V": 1.2, "PBE0-D3(BJ)": 1.32, "r²SCAN-D4": 1.4, "B2GP-PLYP-D3(BJ)": 1.26}, "agreement": "They agree on its sign, and span 0.20 eV (17% of ωB97M-V's).", "of_which_eV": {"zero-point": 0.0, "spin–orbit": 0.0}}, {"dissociative ionisation": "e⁻ + Mo(vtms)(CO)5 → Mo(vtms)(CO)4⁺ + CO + 2 e⁻", "eV": {"ωB97M-V": 8.24, "PBE0-D3(BJ)": 8.7, "r²SCAN-D4": 8.9, "B2GP-PLYP-D3(BJ)": 8.82}, "of_which_eV": {"zero-point": -0.01, "spin–orbit": 0.0}}, {"dissociative ionisation": "e⁻ + Mo(vtms)(CO)5 → Mo(vtms)(CO)4 + CO⁺ + 2 e⁻", "eV": {"ωB97M-V": 15.42, "PBE0-D3(BJ)": 15.3, "r²SCAN-D4": 15.23, "B2GP-PLYP-D3(BJ)": 15.29}, "agreement": "They agree on its sign, and span 0.19 eV (1% of ωB97M-V's).", "of_which_eV": {"zero-point": 0.01, "spin–orbit": 0.0}, "dissociation_energy_of_Mo(vtms)(CO)5⁺_into_these_in_ωB97M-V_eV": 8.12}, {"dissociative attachment": "e⁻ + Mo(vtms)(CO)5 → Mo(vtms)(CO)4⁻ + CO", "eV": {"ωB97M-V": -0.21, "PBE0-D3(BJ)": -0.3, "r²SCAN-D4": -0.34, "B2GP-PLYP-D3(BJ)": -0.28}, "agreement": "They agree on its sign, and span 0.13 eV (62% of ωB97M-V's).", "of_which_eV": {"zero-point": -0.17, "spin–orbit": 0.0}, "dissociation_energy_of_Mo(vtms)(CO)5⁻_into_these_in_ωB97M-V_eV": 0.51}, {"ion pair": "e⁻ + Mo(vtms)(CO)5 → Mo(vtms)(CO)4⁻ + CO⁺ + e⁻", "eV": {"ωB97M-V": 14.0, "PBE0-D3(BJ)": 13.68, "r²SCAN-D4": 13.49, "B2GP-PLYP-D3(BJ)": 13.75}, "agreement": "They agree on its sign, and span 0.51 eV (4% of ωB97M-V's).", "of_which_eV": {"zero-point": -0.16, "spin–orbit": 0.0}}]}], "notes": ["In ωB97M-V the lowest dissociative ionisation here is e⁻ + Mo(vtms)(CO)5 → Mo(vtms)(CO)4⁺ + CO + 2 e⁻, at 8.24 eV. It's the lowest in the other methods too.", "In ωB97M-V the lowest dissociative attachment here is e⁻ + Mo(vtms)(CO)5 → Mo(CO)5⁻ + SiMe3(vinyl), at -0.51 eV. It's the lowest in the other methods too."]}, "structures": [{"species": "Mo(vtms)(CO)5", "spin": "singlet", "in_ωB97X-D3(BJ)": {"parts": [{"part": "Mo", "count": 1, "Hirshfeld_charge_e": 0.22}, {"part": "vtms", "count": 1, "distances_Å": {"Mo–C": [2.41, 2.43]}, "Hirshfeld_charge_e": 0.0}, {"part": "CO", "count": 1, "distances_Å": {"Mo–C": 2.003}, "Hirshfeld_charge_e": -0.08}, {"part": "CO", "count": 4, "distances_Å": {"Mo–C": 2.055}, "Hirshfeld_charge_e": -0.04}], "angles_degrees": {"C–Mo–C": [86, 88, 89, 90, 92, 172, 178], "C–Mo–vtms": [87, 93, 94, 95, 177]}, "zero_point_energy_eV": 5.418, "atoms_Å": "Mo 0.000 0.000 0.000; C 0.521 -0.131 2.349; C -0.536 -1.006 2.146; Si -0.324 -2.865 2.332; C -1.125 -3.874 0.977; C 1.495 -3.282 2.483; C -1.171 -3.295 3.948; H 0.362 0.878 2.742; H 1.540 -0.516 2.448; H -1.537 -0.611 2.363; H -0.674 -3.712 -0.013; H -1.016 -4.944 1.221; H -2.202 -3.661 0.902; H 1.928 -2.820 3.385; H 1.605 -4.374 2.586; H 2.096 -2.973 1.617; H -0.735 -2.732 4.788; H -2.248 -3.063 3.908; H -1.069 -4.370 4.169; C -0.017 0.585 -1.915; O -0.026 0.924 -3.010; C -1.100 1.658 0.514; O -1.708 2.587 0.779; C 1.729 1.088 0.181; O 2.688 1.704 0.250; C 1.111 -1.626 -0.565; O 1.736 -2.494 -0.969; C -1.755 -0.979 -0.426; O -2.746 -1.472 -0.705"}}, {"species": "Mo(vtms)(CO)5⁺", "spin": "doublet", "⟨S²⟩_in_ωB97M-V": 0.75, "starts_relaxed": {"by the learned potential": 32, "by DFT": 2}, "in_ωB97X-D3(BJ)": {"parts": [{"part": "Mo", "count": 1, "Hirshfeld_charge_e": 0.35, "Hirshfeld_spin": 0.69}, {"part": "vtms", "count": 1, "distances_Å": {"Mo–C": [2.397, 2.398]}, "Hirshfeld_charge_e": 0.18, "Hirshfeld_spin": 0.04}, {"part": "CO", "count": 1, "distances_Å": {"Mo–C": 2.106}, "Hirshfeld_charge_e": 0.12, "Hirshfeld_spin": 0.1}, {"part": "CO", "count": 2, "distances_Å": {"Mo–C": 2.126}, "Hirshfeld_charge_e": 0.12, "Hirshfeld_spin": 0.07}, {"part": "CO", "count": 2, "distances_Å": {"Mo–C": 2.073}, "Hirshfeld_charge_e": 0.05, "Hirshfeld_spin": 0.0}], "angles_degrees": {"C–Mo–C": [87, 88, 90, 91, 92, 173, 177], "C–Mo–vtms": [89, 91, 92, 98, 175]}, "zero_point_energy_eV": 5.392, "atoms_Å": "Mo 0.000 0.000 0.000; C 0.423 -0.014 2.361; C -0.586 -0.933 2.128; Si -0.319 -2.802 2.416; C -1.112 -3.857 1.097; C 1.517 -3.115 2.554; C -1.155 -3.120 4.050; H 0.215 1.006 2.706; H 1.451 -0.355 2.517; H -1.613 -0.572 2.278; H -0.696 -3.730 0.087; H -0.960 -4.913 1.373; H -2.199 -3.692 1.047; H 1.932 -2.623 3.447; H 1.680 -4.198 2.678; H 2.113 -2.801 1.685; H -0.728 -2.496 4.851; H -2.237 -2.919 3.997; H -1.027 -4.175 4.340; C -0.035 0.557 -2.030; O -0.062 0.860 -3.117; C -1.038 1.815 0.385; O -1.573 2.790 0.572; C 1.771 1.049 0.251; O 2.733 1.631 0.384; C 1.081 -1.724 -0.611; O 1.659 -2.601 -1.024; C -1.778 -1.004 -0.367; O -2.761 -1.518 -0.591"}}, {"species": "Mo(vtms)(CO)5⁻", "spin": "doublet", "⟨S²⟩_in_ωB97M-V": 0.77, "spins_relaxed": ["doublet", "quartet"], "starts_relaxed": {"by the learned potential": 27, "by DFT": 5}, "in_ωB97X-D3(BJ)": {"parts": [{"part": "Mo", "count": 1, "Hirshfeld_charge_e": 0.15, "Hirshfeld_spin": 0.27}, {"part": "vtms", "count": 1, "distances_Å": {"Mo–C": [3.662, 4.286]}, "Hirshfeld_charge_e": -0.1, "Hirshfeld_spin": 0.11}, {"part": "CO", "count": 1, "distances_Å": {"Mo–C": 1.938}, "Hirshfeld_charge_e": -0.25, "Hirshfeld_spin": -0.04}, {"part": "CO", "count": 4, "distances_Å": {"Mo–C": 2.032}, "Hirshfeld_charge_e": -0.2, "Hirshfeld_spin": 0.16}], "angles_degrees": {"C–Mo–C": [89, 90, 94, 95, 96, 169, 172], "C–Mo–vtms": [69, 76, 97, 100, 162]}, "zero_point_energy_eV": 5.304, "atoms_Å": "Mo 0.000 0.000 0.000; C -0.997 -0.069 3.523; C -1.619 -1.231 3.773; Si -0.801 -2.893 3.565; C -1.601 -3.805 2.139; C 1.032 -2.677 3.267; C -1.065 -3.902 5.135; H -1.509 0.900 3.580; H 0.055 -0.028 3.221; H -2.685 -1.192 4.041; H -1.479 -3.235 1.206; H -1.146 -4.799 1.996; H -2.681 -3.940 2.314; H 1.522 -2.185 4.123; H 1.515 -3.654 3.108; H 1.208 -2.062 2.370; H -0.600 -3.409 6.005; H -2.140 -4.023 5.349; H -0.626 -4.909 5.037; C 0.068 0.536 -1.861; O 0.111 0.857 -2.979; C -0.552 1.838 0.668; O -0.871 2.885 1.046; C 1.940 0.446 0.398; O 3.047 0.701 0.626; C 0.542 -1.913 -0.399; O 0.853 -3.005 -0.632; C -1.953 -0.554 -0.013; O -3.066 -0.875 -0.001"}}], "notes_on_the_results": {"doubts": ["ωB97M-V lies 0.46 eV outside the other functionals' range for e⁻ + Mo(vtms)(CO)5 → Mo(vtms)(CO)4⁺ + CO + 2 e⁻ (and over 0.3 eV for the adiabatic ionisation energy and 1 more threshold), so the main value is unsure. In smaller compounds of transition metals where it did so, CCSD(T) usually lay towards the others.", "Mo(vtms)(CO)4 keeps 1 imaginary mode, of up to 189i cm⁻¹, which pushing the atoms that way didn't remove.", "Mo(vtms)(CO)4⁺ keeps 3 imaginary modes, of up to 417i cm⁻¹, which pushing the atoms that way didn't remove."]}, "run_times": ["ωB97X-D3(BJ) relaxations of a neutral species, with its vibrations, and its single points in four functionals and with spin–orbit coupling, and its ions at that structure, its Hartree–Fock orbitals and its dipole in small fields, in PySCF (29 atoms): 3,635 s on 32 vCPUs (AMD EPYC).", "search over the ions' shapes, conformers and spins, with the learned potential OrbMol-v2, 4 runs (11 to 29 atoms): 62 to 340 s each on 4 vCPUs (AMD EPYC).", "ωB97X-D3(BJ) relaxations of a cation, with its vibrations, and its single points in four functionals and with spin–orbit coupling, in PySCF (29 atoms): 12,277 s on 32 vCPUs (Intel Xeon).", "ωB97X-D3(BJ) relaxations of an anion, with its vibrations, and its single points in four functionals and with spin–orbit coupling, in PySCF (29 atoms): 6,271 s on 32 vCPUs (AMD EPYC).", "ωB97X-D3(BJ) relaxations of an anion, with a single point in ωB97M-V, in PySCF (29 atoms): 1,309 s on 16 vCPUs (Intel Xeon).", "ωB97X-D3(BJ) relaxations of a neutral species, with its vibrations, and its single points in four functionals and with spin–orbit coupling, and its ions at that structure, its Hartree–Fock orbitals and its dipole in small fields, in PySCF, 2 runs (11 to 18 atoms): 507 to 2,296 s each on 8 vCPUs (AMD EPYC, Intel Xeon).", "ωB97X-D3(BJ) relaxations of a cation, with its vibrations, and its single points in four functionals and with spin–orbit coupling, in PySCF, 2 runs (11 to 18 atoms): 427 to 4,639 s each on 8 vCPUs (AMD EPYC, Intel Xeon).", "ωB97X-D3(BJ) relaxations of an anion, with its vibrations, and its single points in four functionals and with spin–orbit coupling, in PySCF (11 atoms): 5,118 s on 8 vCPUs (Intel Xeon).", "ωB97X-D3(BJ) relaxations of an anion, in PySCF (18 atoms): 244 s on 8 vCPUs (AMD EPYC).", "ωB97X-D3(BJ) relaxations of a neutral species, with its vibrations, and its single points in four functionals and with spin–orbit coupling, and its ions at that structure, its Hartree–Fock orbitals and its dipole in small fields, in PySCF (27 atoms): 4,100 s on 16 vCPUs (AMD EPYC).", "ωB97X-D3(BJ) relaxations of a cation, with its vibrations, and its single points in four functionals and with spin–orbit coupling, in PySCF (27 atoms): 5,921 s on 16 vCPUs (AMD EPYC).", "ωB97X-D3(BJ) relaxations of an anion, with its vibrations, and its single points in four functionals and with spin–orbit coupling, in PySCF (27 atoms): 10,241 s on 16 vCPUs (Intel Xeon).", "ωB97X-D3(BJ) relaxations of a neutral species, with its vibrations, and its single points in four functionals and with spin–orbit coupling, and its ions at that structure, its Hartree–Fock orbitals and its dipole in small fields, in PySCF (2 atoms): 21 s on 4 vCPUs (AMD EPYC).", "ωB97X-D3(BJ) relaxations of a cation, with its vibrations, and its single points in four functionals and with spin–orbit coupling, in PySCF (2 atoms): 26 s on 4 vCPUs (AMD EPYC).", "ωB97X-D3(BJ) relaxations of an anion, in PySCF (2 atoms): 14 s on 4 vCPUs (AMD EPYC)."]}